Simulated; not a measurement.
{"formula": "Ti5Ge3", "space_group": "P6_3/mcm", "property": "relaxed structure and ground state", "method": {"name": "optB88-vdW", "program": "VASP 6.6.1", "in_general": "The crystal is relaxed with density functional theory in VASP, a plane-wave PAW code, using optB88-vdW, a nonlocal van der Waals functional, with spin. DFT starts from a learned potential's guess (PET-MAD or PET-OMat) where that lies near the starting structure, and from the starting structure too where the guess goes far. A few collinear magnetic orders are tried wherever a moment survives, and the relaxation keeps the starting symmetry unless such an order lowers it. All this is at 0 K, for perfectly ordered crystals, without zero-point energy, spin–orbit coupling or a Hubbard U. VASP gives the energies, forces and stresses, and our own optimiser moves the atoms and the cell, with the stress corrected for the finite cutoff."}, "structure": {"cell": {"a": 7.566, "c": 5.202}, "sites": [["Ti", "4d", "1/3", "2/3", 0], ["Ti", "6g", 0.2505, 0, 0.25], ["Ge", "6g", 0.6116, 0, 0.25]], "relaxed_in": "optB88-vdW", "starting_structure": "a measured one from the Crystallography Open Database", "before_relaxation": {"space_group": "P6_3/mcm", "cell": {"a": 7.537, "c": 5.223}, "sites": [["Ti", "4d", "1/3", "2/3", 0], ["Ti", "6g", 0.23, 0, 0.25], ["Ge", "6g", 0.6, 0, 0.25]]}}, "values": {"volume_Å3_per_atom": 16.12, "density_g_per_cm3": 5.89, "formation_energy_eV_per_atom": -0.682, "band_gap_eV": 0.0, "magnetic_order": "none"}, "measured": ["Measured at an unlisted temperature: a = 7.537 Å and c = 5.223 Å (Journal of Metals 3, 772, 1951; COD 1539020). The relaxed volume is 0.4% larger. In the measured cell, the relaxed fractional coordinates put every atom within 0.16 Å of its measured place."], "notes_on_the_results": {"notes": ["Relaxed Ti₅Ge₃: space group P6_3/mcm, 16 atoms in the primitive cell, 16.12 Å³ per atom, 5.89 g/cm³", "Neighbours: Ti1 has 8 Ti (2 at 2.60 and 6 at 3.17 Å) and 6 Ge at 2.68 Å. Ti2 has 5 Ge (2 at 2.58, 1 at 2.73 and 2 at 2.80 Å) and 10 Ti (4 at 3.17, 4 at 3.22 and 2 at 3.28 Å). Ge has 9 Ti at 2.58 to 2.80 Å. The shortest Ge–Ge distance is 3.10 Å.", "Formation energy: −0.682 eV per atom, from hcp Ti (space group P6_3/mmc) and Ge (space group Fd-3m).", "Magnetism: no moments. No lower state came from starting with parallel spins.", "Band gap (optB88-vdW): none, so it is a metal. The density of states at the Fermi level, averaged over about 0.1 eV, is 0.64 per eV per atom."]}, "run_times": {"this_calculation": ["VASP, optB88-vdW single point, 4 runs (16 atoms): from 66 s (150 k-points, light settings) to 3.2 min (216 k-points) on 32 vCPUs, summing to 8.5 min.", "The learned potential PET-OMat, finite-difference Hessian to precondition DFT's relaxation, 2 runs (16 atoms): 10 to 11 s each on 4 vCPUs (AMD EPYC).", "VASP, optB88-vdW relaxation, 2 runs (16 atoms): 5.9 min (96 k-points, 4 steps) and 8.1 min (216 k-points, 3 steps) on 32 vCPUs.", "VASP, optB88-vdW single point with band energies (16 atoms, 216 k-points, bands at 68 k-points): 6.4 min on 32 vCPUs (Intel Xeon).", "Together these used 15 vCPU-hours."]}}